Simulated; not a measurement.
{"property": "capture of carriers at a defect's level", "host": "Hf₀.₅Zr₀.₅O₂ in hafnia's polar orthorhombic form, with Hf and Zr in alternate (001) planes", "formula": "HfZrO4", "space_group": "Pc", "defect": "Sc on a site of Hf next to Si on a site of Hf", "symbol": "Sc_Hf–Si_Hf", "level": "(0/-1)", "method": "Every value is calculated by DFT, and not measured, in our plane-wave PAW DFT code. Each is under its method's name: the screened hybrid HSE06; DD-r²SCAN, which is r²SCAN with a share of 1/ε∞ = 0.205 of unscreened exact exchange; the middle-range hybrid HISS; or plain r²SCAN, whose gap is too narrow. The cell has 144 sites, on r²SCAN's lattice, with one mean-value k-point and smooth cutoffs centred on 510 eV (HSE06 and HISS) and 540 eV (DD-r²SCAN and r²SCAN). Each charge's start came from a search of many sites, shapes and spins in r²SCAN and HSE06, on an earlier build. HSE06 relaxed those starts. To find two states that a downhill path joins, one charge's structure is then given the other charge and relaxed. Each method relaxed both states at those spins, and followed each along the line through the minima, with closed shells kept unpolarised. Lower electronic states were searched for at both minima's structures, and not at the other points. The points take a looser SCF tolerance than the default, which moved a test's energy by under 0.2 meV. Where the carrier leaves its orbital on the defect, the difference of the two curves is extended as a straight line. Levels have Kumagai and Oba's correction (Phys. Rev. B 89, 195205), and count from that method's own band edges. The ions beyond the cell are added, as a second vibration that a point charge displaces, to the relaxation energies, Huang–Rhys factors, light, barriers and cross-sections. Cross-sections follow Alkauskas, Yan and Van de Walle (Phys. Rev. B 90, 075202), on each method's anharmonic curves. All take HSE06's electron–phonon coupling with the bands within 26 meV of the edge, uncorrected for the cell's charge, and a point charge's Sommerfeld factor at HSE06's harmonic mean mass. That analysis is by our own code. There is no spin–orbit coupling, dispersion term, vibrational entropy or narrowing of the gap by vibrations.", "lab_check": {"result": "This kind missed most of the marks that were set before it was compared with measurements. Only its levels passed. The figures are HSE06's, mostly for Si, Ge and GaN, and no gate oxide or silicon nitride was checked.", "levels": "Passed in HSE06 and DD-r²SCAN, and missed in the other two. 55 of 57 were found, and missed by 0.13 eV on average (10% of the gap), and by up to 0.67. DD-r²SCAN's missed by 0.13, HISS's by 0.18 and r²SCAN's by 0.28. Differences within a host missed by 0.14 eV, which is 90% of their mean size, though those over 0.2 eV had the right sign in 93% of pairs. The only three in oxides (Ga₂O₃ and ZnO) were all about 0.4 eV too shallow (34 to 71% of their depth). HSE06's gaps of GaN and AlN are 8% too narrow, and the other hybrids' 5 to 16% too wide. Oxides' gaps may be further off.", "relaxation_energies": "Missed. 20 were too large by 0.17 eV on average (53% of the measured mean), as an offset and not a factor, and the other hybrids' were larger still. In GaN about 0.07 eV of that comes from how the measured ones are defined. Changes within a host were good to 28%, and those over 0.1 eV had the right sign in 96% of pairs. Ten phonon energies were 37% too low, largely as they leave out the ions beyond the cell.", "light": "Missed. All 16 energies were too low, by 0.45 eV on average (17%; DD-r²SCAN's missed by 12% and HISS's by 11%) and by up to 1.3 in ZnO, though changes over 0.2 eV within a host all had the right sign. Ten widths in GaN were within 11% on average, but their order was unreliable.", "cross_sections": "Missed badly. 30 of 44 got a value. The 16 that release under three times their relaxation energy were off by a median factor of 10, and by up to 10⁵. The other 14 were off by a median factor of about 6,000, and by up to 10¹⁰ or more, nearly all too low, as were all 7 at attractive centres.", "barriers": "Missed. The cross-sections' own had a value for only 11, which missed by 0.02 eV on average, or as much as their size. Of the 16 classical barriers on the curves, 8 were under 0.1 eV, and the rest were 0.12 to 2.3 eV. So a high barrier or a small cross-section here doesn't show that the real capture is slow."}, "known_error": "A random sample, of 69 levels of 25 defects, was repeated in HSE06 in a cell about twice as large, at one k-point. In gaps over 2 eV the levels moved by 0.3% of the gap on average, the relaxation energies by 1.5% of their mean and the barriers by 5% of theirs. In narrower gaps those were 1.3%, 7% and 27%, the last mostly in a few cases. Cross-sections typically moved under twofold, but at worst by over 10⁵ (in Ge). By the later, fuller set of those repeats, about one in nine distances between the minima, and one in seven Huang–Rhys factors, moved by 10% or more. Searching 26 crossings in all coordinates changed their barriers by about 20% of their mean, and lowered 5 by over 0.1 eV. In a small cell, VASP's HSE06 repeated 172 sums of the two relaxation energies to 0.3% of their mean in the wider gaps, and to 0.5% in the narrower. In one more it ended in another electronic state, and was 55% higher. A barrier that rests on an extended curve is rough. Searching 61 defects again, with three times the random moves, found a lower state at 7 of their 183 stable charges (4%).", "definitions": "Q is the mass-weighted distance along the straight line from the higher charge's minimum (x = 0) to the lower's (x = 1). A charge's relaxation energy is its energy at the other's structure above its own minimum. Its phonon energy is from the cell's curvature along Q about that minimum, and its Huang–Rhys factor counts the phonons in its relaxation. A barrier on the curves is the least classical energy at which the two states meet, with the carrier at its band's edge. Tunnelling or a crossing off the line can make a real activation energy far lower, and a repulsive centre's field adds to it. Marcus's is (released − λ)²/4λ, for the mean relaxation energy λ, where the two are within twofold. A capture is inverted if it releases more than the final charge's relaxation energy. Light's energies are vertical ones, between the level and that band's edge. They're given where they lie in the gap and both charges keep the carrier on the defect, and don't show that it glows. A width is at half height, for a Gaussian. It takes one vibration along the line for all those in the cell, and so is narrower than they would give wherever soft and stiff ones both take part. A cross-section is for direct capture by many phonons alone, into one final structure, and is the coefficient over √(3kT/m), with the density-of-states mass. It leaves out capture through excited or hydrogen-like states, other vibrations, Auger capture and light, so a real one can be far larger. The carrier is taken to be in its band, though many oxides trap holes by themselves. A host's atom between the sites, with an empty site beside it, has sometimes just swung aside by about 1 Å, with its bonds whole. A small v is a vacancy.", "notes_with_values_in_HSE06_unless_they_name_another_method": ["In this host HSE06 traps a hole with no defect, about 0.35 eV from its band's edge. So a defect binds one only by as much as its level is deeper than that.", "Some of these results are doubtful; see the notes after them."], "band_gap_eV": {"HSE06": 5.62, "DD-r²SCAN": 6.33, "HISS": 6.49, "r²SCAN": 4.47}, "level_above_valence_band_eV": {"HSE06": 1.33, "DD-r²SCAN": 1.7, "HISS": 1.83, "r²SCAN": 0.61}, "distance_between_the_minima_u½Å": {"HSE06": 3.91, "DD-r²SCAN": 4.04, "HISS": 4.16, "r²SCAN": 3.54}, "longest_move_of_an_atom_Å": {"HSE06": 0.39, "DD-r²SCAN": 0.42, "HISS": 0.43, "r²SCAN": 0.36}, "part_of_each_relaxation_energy_from_ions_beyond_the_cell_eV": 0.29, "states": [{"charge": 0, "net_spin_μB": 1, "structure_in_HSE06": "One Sc lies on a 7-fold site of Hf, with 7 O at 2.04 to 2.80 Å. One Si lies 0.43 Å from a 7-fold site of Hf, with 6 O at 1.76 to 1.88 Å. Those two atoms are 4.14 Å apart.", "relaxation_is_a_rough_one_from_an_extended_curve_in": "HSE06, DD-r²SCAN and r²SCAN", "relaxation_energy_eV": {"HSE06": 1.62, "DD-r²SCAN": 1.75, "HISS": 1.89, "r²SCAN": 1.33}, "phonon_energy_meV": {"HSE06": 37, "DD-r²SCAN": 38, "HISS": 39, "r²SCAN": 35}, "Huang_Rhys_factor": {"HSE06": 40.0, "DD-r²SCAN": 42.0, "HISS": 45.0, "r²SCAN": 33.0}}, {"charge": -1, "net_spin_μB": 0, "structure_in_HSE06": "One Sc lies on a 7-fold site of Hf, with 7 O at 2.04 to 2.42 Å. One Si lies on a 7-fold site of Hf, with 5 O at 1.69 to 1.88 Å. Those two atoms are 3.67 Å apart.", "relaxation_energy_eV": {"HSE06": 1.8, "DD-r²SCAN": 1.83, "HISS": 1.92, "r²SCAN": 1.57}, "phonon_energy_meV": {"HSE06": 32, "DD-r²SCAN": 32, "HISS": 32, "r²SCAN": 32}, "Huang_Rhys_factor": {"HSE06": 51.0, "DD-r²SCAN": 52.0, "HISS": 54.0, "r²SCAN": 44.0}}], "electron_capture": {"reaction": "Sc_Hf–Si_Hf(0) + e⁻ → Sc_Hf–Si_Hf(-1)", "centre": "neutral", "energy_released_eV": {"HSE06": 4.29, "DD-r²SCAN": 4.63, "HISS": 4.67, "r²SCAN": 3.86}, "Marcus's_barrier_eV": {"HSE06": 0.98, "DD-r²SCAN": 1.13, "HISS": 1.0, "r²SCAN": 1.0}, "emitted_light_eV": {"HSE06": 2.5, "DD-r²SCAN": 2.8, "HISS": 2.75, "r²SCAN": 2.28}, "its_width_at_0_K_eV": {"HSE06": 0.58, "DD-r²SCAN": 0.57, "HISS": 0.57, "r²SCAN": 0.57}, "direct_multiphonon_cross_section_at_300_K_cm²": {"HSE06": "under 1e-24", "DD-r²SCAN": "under 1e-24", "HISS": "under 1e-24", "r²SCAN": "under 1e-24"}, "in_HSE06": {"coupling_eV_per_u½Å": 0.012, "coupling_taken_at": "Sc_Hf–Si_Hf(0)", "Sommerfeld_factor_at_300_K": 1.0}}, "hole_capture": {"reaction": "Sc_Hf–Si_Hf(-1) + h⁺ → Sc_Hf–Si_Hf(0)", "centre": "attractive", "energy_released_eV": {"HSE06": 1.33, "DD-r²SCAN": 1.7, "HISS": 1.83, "r²SCAN": 0.61}, "barrier_rests_on_an_extended_curve_in": "HSE06, DD-r²SCAN, HISS and r²SCAN", "barrier_on_the_curves_eV": {"HSE06": 0.02, "DD-r²SCAN": 0.0, "HISS": 0.0}, "Marcus's_barrier_eV": {"HSE06": 0.02, "DD-r²SCAN": 0.0, "HISS": 0.0, "r²SCAN": 0.12}, "absorbed_light_that_frees_the_carrier_eV": {"HSE06": 3.12, "DD-r²SCAN": 3.53, "HISS": 3.75, "r²SCAN": 2.18}, "doubts_on_the_cross_section": "A value over 1.7e-14 cm² passes what s-wave scattering allows at 300 K, so it only shows that the capture is very fast.", "direct_multiphonon_cross_section_at_300_K_cm²": {"HSE06": 2.4e-13, "DD-r²SCAN": 4.7e-13, "HISS": 4.1e-13, "r²SCAN": 5.4e-15}, "its_range_among_the_hybrids_in_decades": 0.3, "in_HSE06": {"coupling_eV_per_u½Å": 0.033, "coupling_taken_at": "Sc_Hf–Si_Hf(0)", "Sommerfeld_factor_at_300_K": 9.0, "coefficient_at_300_K_cm³_per_s": 1.8e-06, "cross_section_cm²": {"150 K": 4.8e-13, "450 K": 1.6e-13}, "its_activation_energy_near_300_K_eV": -0.03}}, "agreement_between_methods": {"the_level_lies": {"in the gap's lower half": "HSE06, DD-r²SCAN, HISS and r²SCAN"}, "the_lower_barrier_on_the_curves_is": {"the hole's": "HSE06, DD-r²SCAN, HISS and r²SCAN"}, "the_electron's_capture_is": {"inverted": "HSE06, DD-r²SCAN, HISS and r²SCAN"}, "the_hole's_capture_is": {"not inverted": "HSE06, DD-r²SCAN, HISS and r²SCAN"}, "range_of_λ_among_the_hybrids_as_percent_of_its_mean": 11}, "atoms_in_HSE06": {"orbital_that_takes_the_carrier": "By Löwdin's projections at x = 0.5 and one k-point, which can make like atoms differ, it has 60% on O1 (mostly p) and 22% on O6 (mostly p), and 1% on the half of the atoms that is furthest from the defect.", "bonds_and_near_distances_that_change_most_Å_from_0_to_-1": ["O4–Si1 1.817 → 2.365", "O1–Sc1 2.800 → 2.330", "O1–O6 2.21 → 2.53", "Zr2–O1 2.500 → 2.239", "Hf1–O5 2.452 → 2.688", "Zr1–O4 2.350 → 2.184", "Zr2–O14 2.217 → 2.339"], "columns": "atom | place at x = 0, in Å from the defect's middle | move to x = 1, in Å | moments at x = 0 and 1, in μB | Bader charges likewise", "nearest_atoms": ["Sc1 | -1.53 -1.40 -0.09 | 0.12 0.10 -0.03 | 0.01 0.00 | 2.18 2.19", "Si1 | 1.53 1.40 0.09 | -0.19 -0.28 -0.21 | 0.01 0.00 | 3.29 3.26", "O1 | 0.66 0.19 -0.84 | -0.27 -0.23 -0.06 | 0.69 0.00 | -1.03 -1.55", "O2 | 0.14 2.30 0.80 | -0.04 -0.08 -0.04 | 0.01 0.00 | -1.49 -1.48", "O3 | 1.73 0.38 1.55 | -0.01 -0.03 -0.14 | 0.00 0.00 | -1.48 -1.51", "O4 | 2.56 2.55 1.04 | 0.03 0.15 0.08 | 0.00 0.00 | -1.48 -1.36", "O5 | 2.04 2.52 -1.30 | -0.15 -0.17 -0.01 | 0.00 0.00 | -1.48 -1.50", "O6 | 2.85 0.36 -0.74 | 0.04 -0.05 -0.07 | 0.23 0.00 | -1.33 -1.46", "O7 | -2.27 0.30 -0.94 | -0.10 0.00 -0.01 | 0.02 0.00 | -1.38 -1.38", "O8 | -2.85 -2.40 1.11 | 0.04 0.02 -0.03 | 0.00 0.00 | -1.37 -1.38", "O9 | -0.88 -0.38 1.65 | -0.01 -0.01 0.05 | 0.00 0.00 | -1.34 -1.34", "O10 | -0.35 -2.56 -1.44 | -0.01 -0.08 0.02 | 0.00 0.00 | -1.41 -1.40", "O11 | -0.17 -2.74 1.10 | 0.04 0.02 0.01 | 0.00 0.00 | -1.38 -1.37", "Zr1 | 0.91 3.65 2.30 | 0.02 -0.06 -0.07 | 0.00 0.00 | 2.74 2.74", "Hf1 | 3.86 3.71 -0.16 | 0.01 0.01 0.05 | 0.00 0.00 | 2.77 2.76", "Zr2 | 0.91 -1.38 -2.78 | -0.03 0.06 0.10 | 0.00 0.00 | 2.74 2.75", "O13 | -4.96 -0.35 -0.92 | -0.02 -0.01 0.00 | 0.00 0.00 | -1.38 -1.38", "O14 | 2.46 -2.37 -4.00 | 0.02 -0.01 0.01 | 0.00 0.00 | -1.38 -1.38"]}, "curves_in_HSE06": {"columns": "x | Q in u½Å | the cell's energy in eV above its own minimum, of Sc_Hf–Si_Hf(0) | of Sc_Hf–Si_Hf(-1). Brackets mark a point that the curve leaves out, as one charge's electrons are changing their state there or before it, and a dash one that wasn't obtained.", "points": ["-0.75 | -2.93 | 2.673 | 6.492", "-0.60 | -2.34 | 1.460 | 4.839", "-0.43 | -1.69 | 0.645 | 3.514", "-0.28 | -1.09 | 0.232 | 2.623", "0.00 | 0.00 | 0.000 | 1.510", "0.25 | 0.98 | 0.124 | 0.850", "0.50 | 1.96 | 0.422 | 0.393", "0.75 | 2.94 | 0.816 | 0.105", "1.00 | 3.91 | (1.203) | 0.000", "1.29 | 5.07 | (1.430) | 0.176", "1.53 | 6.00 | – | 0.632", "1.77 | 6.92 | – | 1.432", "2.00 | 7.83 | – | 2.637"]}, "host_crystal": {"primitive_cell_Å": ["0.0000 5.0511 0.0000", "-0.0077 0.0000 5.0781", "5.2654 0.0000 -0.0080"], "supercell_matrix": [[-2, 1, -1], [1, -2, -1], [-1, -2, 1]], "nearest_image_Å": 12.5, "means_over_directions_in_r²SCAN": {"optical_permittivity": 4.88, "static_permittivity": 23.6, "mean_longitudinal_optical_phonon_meV": 83}, "masses_of_one_band_and_valley_in_HSE06": {"electron": {"density_of_states": 1.8, "harmonic_mean": 1.8}, "hole": {"density_of_states": 2.5, "harmonic_mean": 1.7}}}, "notes_on_the_results": {"notes_with_values_in_HSE06_unless_they_name_another_method": ["The search for starts, in HSE06 or r²SCAN, met a state well under its own lowest Sc_Hf–Si_Hf(0), at this charge or another, in which the host had rearranged further or another defect had formed. That state wasn't taken as a start.", "This Sc_Hf–Si_Hf(-1) lies 0.08 eV above the lowest that was found at that charge, and so is metastable. The level between the two charges' lowest states is at 1.25 eV from the valence band's edge.", "In HISS the carrier changes its orbital on the defect between the minima. The curves keep to one orbital, so barriers beyond that change are less sure."]}, "run_times": ["HSE06 relaxation and search for lower electronic states in our DFT code, 4 runs (144 atoms): 27 to 46 s each on one H100.", "HSE06 in our DFT code: both charges' relaxations, the points of both curves, and the searches for lower electronic states (144 atoms): 330 s on one H100.", "HSE06 relaxation of the perfect supercell, and band edges in the primitive cell, in our DFT code (144 atoms): 24 s on one H200.", "HSE06 electron–phonon couplings with the band edges in our DFT code (144 atoms): 155 s on one H100.", "DD-r²SCAN in our DFT code: both charges' relaxations, the points of both curves, and the searches for lower electronic states (144 atoms): 325 s on one H100.", "DD-r²SCAN relaxation of the perfect supercell, and band edges in the primitive cell, in our DFT code (144 atoms): 24 s on one H200.", "HISS in our DFT code: both charges' relaxations, the points of both curves, and the searches for lower electronic states (144 atoms): 385 s on one H100.", "HISS relaxation of the perfect supercell, and band edges in the primitive cell, in our DFT code (144 atoms): 34 s on one H200.", "r²SCAN in our DFT code: both charges' relaxations, the points of both curves, and the searches for lower electronic states (144 atoms): 907 s on 32 vCPUs (Intel Xeon 6975P-C).", "r²SCAN relaxation of the perfect supercell, and band edges in the primitive cell, in our DFT code (144 atoms): 17 s on 32 vCPUs (AMD EPYC)."]}